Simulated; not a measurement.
{"formula": "Ba3Sc2O7", "space_group": "I4/mmm", "property": "plasma frequency and Fermi velocity", "method": {"name": "r²SCAN", "program": "The DFT code and BoltzTraP2 26.3.1", "known_error": "In our tests on 28 metals, its plasma frequencies missed the measured ones by 13% in the median and were mostly too high, most of all in the magnets Fe and FeSn, at 1.7 and 2.6 times the measured."}, "notes": ["BoltzTraP2 interpolated the bands from 1872 irreducible k-points. The sums over the Fermi surface are at 300 K, without spin–orbit coupling. The plasma frequency is Drude's, unscreened. All electrons are taken to have one mean free path λ, which isn't calculated. Correlations that make electrons heavier are left out.", "These are the figures of the magnetic order that is given, and can change much with that order.", "The remaining notes are on the crystal's structure and ground state.", "Without a U, r²SCAN can turn an insulating oxide or halide with moments into a metal.", "r²SCAN can give a metal moments that are too large, or that the real one lacks, and can choose the wrong order."], "caution": "The crystal's structure or ground state is in some doubt; see the notes after the results.", "structure": {"cell": {"a": 4.179, "c": 21.649}, "sites": [["Ba", "2a", 0, 0, 0], ["Ba", "4e", 0, 0, 0.1832], ["Sc", "4e", 0, 0, 0.4031], ["O", "2b", 0, 0, 0.5], ["O", "4e", 0, 0, 0.3058], ["O", "8g", 0, 0.5, 0.096]], "relaxed_in": "r²SCAN", "starting_structure": "a calculated one from the Alexandria database"}, "values": {"plasma_frequency_eV": 1.59, "rms_fermi_velocity_1e5_m_per_s": 1.53, "resistivity_times_mean_free_path_1e-16_ohm_m2": 32.0, "lowest_plasma_frequency_eV": 1.28, "highest_plasma_frequency_eV": 1.72, "resistivity_times_mean_free_path_along_best_axis_1e-16_ohm_m2": 28.0, "resistivity_times_mean_free_path_along_worst_axis_1e-16_ohm_m2": 44.7, "spin_polarisation_of_current_percent": -100}, "ground_state": {"method": "r²SCAN", "program": "dft", "energy_above_hull_meV_per_atom": 81, "magnetic_order": "ferromagnetic", "kind_of_order_is_decided_in_this_method": false}, "notes_on_the_results": {"notes": ["The plasma frequency is 1.72 eV in the ab plane and 1.28 along c, with a root mean square of 1.59.", "The resistivity times λ is 28.0 × 10⁻¹⁶ Ω m² in the ab plane and 44.7 along c, with a harmonic mean of 32.0.", "The mean plasma frequency is 0.00 eV for the majority spin and 1.59 eV for the minority spin, which add in squares. In these sums the two spins have 0.00 and 0.64 states per eV and atom. With one relaxation time, the current's spin polarisation is 100%, in favour of the minority spin.", "The remaining notes are on the crystal's structure and ground state.", "The magnetic order is undecided, since the lowest states are too close to rank with confidence."]}, "run_times": {"this_property": ["r²SCAN single point with band energies, 11 runs (12 atoms, 576 k-points, spin-polarised): from 18 s (bands at 60 k-points) to 36 s (bands at 624 k-points) on 16 vCPUs (AMD EPYC), summing to 5.2 min.", "BoltzTraP2, band interpolation and Boltzmann transport, 5 runs (12 atoms, 14 bands): from 4 s (106 irreducible k-points) to 29 s (1,872 irreducible k-points) on 4 vCPUs, summing to 49 s.", "Together these used 87 vCPU-minutes."]}}